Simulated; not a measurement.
{"formula": "Bi3SbTe6", "space_group": "P2_1/m", "property": "surface energy and band edges", "of": {"face": "(1 0 -2)", "termination": "Te, with Te at 0.40 Å and SbTe2 at 0.68 Å beneath it as cut"}, "method": {"name": "r²SCAN+rVV10 on a slab, with HSE06 for the band edges that are marked so", "program": "dft", "known_error": "In our tests on ten faces, ionisation energies were on average 0.4 eV off in HSE06 and 0.8 in r²SCAN, and up to 1.1 and 1.7 too low (MgO), and seven faces' affinities 0.3 and 0.4 eV off on average, and up to 0.9 and 1.2; the surface energy is untested."}, "notes": ["The band edges are the crystal's own, and leave out the face's states in the gap.", "Layers, chains or molecules can stay where the learned potential left them, with forces under the limit, so the outer atoms' moves are unsure.", "The cut breaks 1.8 Bi–Te (3.31 Å) bonds per nm², for the two new faces together.", "The slab is bare and stoichiometric. A learned potential (PET-OMat) chose its cut and starting positions, from which r²SCAN+rVV10 relaxed it, with its middle held. A reconstruction may have been missed.", "The remaining notes are on the crystal's structure and ground state.", "The ground state's band edges weren't searched for again with spin–orbit coupling, so its gap with that may be too wide. The ground state's two gaps alone don't show whether spin–orbit coupling has inverted the bands.", "Without spin–orbit coupling, the gap in r²SCAN+rVV10 of a compound of Pb, Bi or Po can be far wider than the real one, as it is in PbTe and Bi₂Te₃.", "With spin–orbit coupling a gap in r²SCAN+rVV10 is usually too narrow, unless the bands are inverted, so it needn't be nearer the real one than the gap without."], "caution": "Some of these results are doubtful; see the notes after them.", "structure": {"cell": {"a": 13.019, "b": 4.34, "c": 13.323, "beta": 109.01}, "sites": [["Bi", "2e", 0.0502, 0.25, 0.3321], ["Bi", "2e", 0.424, 0.25, 0.8574], ["Bi", "2e", 0.6513, 0.25, 0.5651], ["Sb", "2e", 0.816, 0.25, 0.0295], ["Te", "2e", 0.0264, 0.25, 0.8834], ["Te", "2e", 0.2411, 0.25, 0.2613], ["Te", "2e", 0.388, 0.25, 0.0692], ["Te", "2e", 0.4337, 0.25, 0.6124], ["Te", "2e", 0.7548, 0.25, 0.2152], ["Te", "2e", 0.8688, 0.25, 0.5078]], "relaxed_in": "r²SCAN+rVV10", "starting_structure": "a calculated one from the Alexandria database", "slab": {"atoms": 60, "thickness_A": 19.6, "surface_cell": {"a": 4.34, "b": 25.09, "gamma": 90.0}}}, "values": {"surface_energy_J_per_m2": 0.21, "ionisation_energy_eV": 5.14, "electron_affinity_eV": 4.39, "ionisation_energy_hse06_eV": 5.26, "electron_affinity_hse06_eV": 4.31, "gap_at_face_eV": 0.64, "filled_surface_states_above_valence_top_eV": 0.1, "tensile_surface_stress_averaged_over_directions_N_per_m": 0.1, "outer_atoms_move_out_from_slab_middle_A": {"Te": 0.15}}, "ground_state": {"method": "r²SCAN+rVV10", "program": "dft", "energy_above_hull_meV_per_atom": 43, "magnetic_order": "none"}, "notes_on_the_results": {"notes": ["The values leave out spin–orbit coupling, which takes the crystal's gap from 0.75 to 0.40 eV, and can move both band edges. If it inverts the bands, the real face may have states that cross the gap."]}, "run_times": {"this_property": ["The learned potential PET-OMat, first guess at the structure, which DFT may not use (20 atoms): 7 s on 4 vCPUs (Intel Xeon).", "The learned potential PET-OMat, screening and relaxations of candidate slabs, 3 runs (at most 128 atoms): from 63 s (1 face) to 12 min (13 faces) on 16 vCPUs, summing to 15 min.", "r²SCAN+rVV10 relaxation in a fixed cell (40 atoms, 6 k-points, cell with vacuum, 9 steps): 7.7 min on 4 vCPUs (AMD EPYC 7R43).", "r²SCAN+rVV10 relaxation in a fixed cell (20 atoms, 12 k-points, cell with vacuum, 8 steps): 6 s on one H100 GPU.", "r²SCAN+rVV10 single point, 3 runs: from 50 s (20 atoms, 63 k-points) to 84 s (40 atoms, 14 k-points, cell with vacuum) on 4 vCPUs, summing to 3.1 min.", "r²SCAN+rVV10 single point (20 atoms, 84 k-points): 15 s on 16 vCPUs (AMD EPYC).", "r²SCAN+rVV10 relaxation in a fixed cell, 4 runs (cell with vacuum): from 38 s (20 atoms, 12 k-points, 8 steps) to 85 s (40 atoms, 12 k-points, 5 steps) on 16 vCPUs (AMD EPYC), summing to 4.5 min.", "r²SCAN+rVV10 single point, 7 runs: from 16 s (20 atoms, 14 k-points, cell with vacuum) to 77 s (60 atoms, 14 k-points, cell with vacuum) on 16 vCPUs (AMD EPYC), summing to 4.6 min.", "r²SCAN+rVV10 single point, 2 runs (20 atoms, 8 k-points, cell with vacuum): 37 to 40 s each on 4 vCPUs (AMD EPYC).", "r²SCAN+rVV10 single point with band energies, 4 runs: from 9 s (20 atoms, 36 k-points, bands at 1 k-point) to 2.4 min (60 atoms, 14 k-points, bands at 15 k-points, cell with vacuum) on 16 vCPUs (AMD EPYC), summing to 5.7 min.", "r²SCAN+rVV10 single point with band energies (20 atoms, 20 k-points, bands at 1 k-point): 27 s on 4 vCPUs (AMD EPYC).", "HSE06 single point with band energies (20 atoms, 18 k-points, bands at 5 k-points): 54 s on 32 vCPUs (AMD EPYC).", "HSE06 single point, 3 runs (cell with vacuum): from 1.8 min (20 atoms, 8 k-points) to 4.0 min (40 atoms, 4 k-points) on 16 vCPUs (AMD EPYC), summing to 8.0 min.", "Together these used 11 vCPU-hours and 6 s of an H100.", "These runs were for 3 cuts of its faces together."]}}